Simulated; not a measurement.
{"formula": "YCuSnTe3", "space_group": "P2_1/m", "property": "electric field gradients and quadrupole couplings", "method": {"name": "r²SCAN+rVV10", "program": "dft", "known_error": "In our tests on 74 crystals, 83 quadrupole couplings of various elements lay typically 10% from the measured ones, and within 25% four times in five, though small ones can be far off."}, "notes": ["The gradients are for atoms at rest. Vzz is the tensor's principal value of largest size. A coupling is the size of eQVzz/h, for the isotope's tabulated quadrupole moment Q (Stone, IAEA, INDC(NDS)-0833, 2021). A site's number counts its element's sites in the structure's order.", "Spin–orbit coupling is left out, which can move the gradients at and beside Sn and Te. In our tests it moved some heavy elements' by next to nothing, and Bi's in Bi₂Se₃ by over half.", "The remaining notes are on the crystal's structure and ground state.", "r²SCAN+rVV10 puts Cu's and Ag's filled d levels too high, so such a compound's gap is typically 0.6 to 1.1 eV too narrow, and can close."], "caution": "Some of these results are doubtful; see the notes after them.", "structure": {"cell": {"a": 8.991, "b": 4.229, "c": 9.496, "beta": 104.17}, "sites": [["Y", "2e", 0.1744, 0.25, 0.169], ["Cu", "2e", 0.5739, 0.25, 0.5733], ["Sn", "2e", 0.684, 0.25, 0.2384], ["Te", "2e", 0.0722, 0.25, 0.8327], ["Te", "2e", 0.2722, 0.25, 0.4954], ["Te", "2e", 0.5921, 0.25, 0.8628]], "relaxed_in": "r²SCAN+rVV10", "starting_structure": "a calculated one from the Alexandria database"}, "values": {"sites": {"Y": {"Vzz_1e21_V_per_m2": -1.8, "asymmetry": 0.27}, "Cu": {"Vzz_1e21_V_per_m2": 1.47, "asymmetry": 0.07, "Vzz_axis": "towards a neighbouring Te", "isotope": "63Cu", "quadrupole_coupling_size_MHz": 7.81, "highest_NQR_line_MHz": 3.91}, "Sn": {"Vzz_1e21_V_per_m2": -4.31, "asymmetry": 0.82}, "Te1": {"Vzz_1e21_V_per_m2": -12.8, "asymmetry": 0.58}, "Te2": {"Vzz_1e21_V_per_m2": -11.0, "asymmetry": 0.45}, "Te3": {"Vzz_1e21_V_per_m2": 7.63, "asymmetry": 0.74}}}, "ground_state": {"method": "r²SCAN+rVV10", "program": "dft", "energy_above_hull_meV_per_atom": 63, "magnetic_order": "none"}, "notes_on_the_results": {"notes": ["By Löwdin's projections, Cu's d orbitals hold 9.83 electrons, and dxy + dx²−y² − (dxz + dyz)/2 − dz² is 0.00, with z along the axis of Vzz. These counts move charge from anions to cations, so they compare only between sites with like neighbours, and to about 0.03 electron. A positive imbalance makes Vzz more positive, but uneven p orbitals, which aren't counted, often outweigh it.", "Where the asymmetry is near 1, Vzz's sign and axis say little."]}, "run_times": {"this_property": ["r²SCAN+rVV10 single point with electric field gradients (12 atoms, 120 k-points): 13 s on 16 vCPUs (AMD EPYC).", "r²SCAN+rVV10 single point (12 atoms, 120 k-points): 16 s on 16 vCPUs (AMD EPYC).", "Together these used 7.7 vCPU-minutes."]}}